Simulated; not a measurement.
{"what": "the Si 2p, Zr 3d, Hf 4f and O 1s XPS lines at a defect", "defect": "a vacancy of O", "place": "0.3 Å into the orthorhombic Hf₀.₅Zr₀.₅O₂ from interface 1, orthorhombic Hf₀.₅Zr₀.₅O₂(100) under amorphous SiO₂", "stack": "orthorhombic Hf₀.₅Zr₀.₅O₂(100) on amorphous SiO₂", "series": ["XPS lines: the O vacancy in a stack of orthorhombic Hf₀.₅Zr₀.₅O₂(100) on amorphous SiO₂, by its depth at interface 1, orthorhombic Hf₀.₅Zr₀.₅O₂(100) under amorphous SiO₂"], "model": "The clean cell has 261 atoms and is 11.3 × 11.3 Å in the plane. It repeats 13 Å of orthorhombic Hf₀.₅Zr₀.₅O₂ and 13 Å of amorphous SiO₂, with no vacuum. The periodic stack has 13 Å of orthorhombic Hf₀.₅Zr₀.₅O₂(100), at its own lattice, and 13 Å of amorphous SiO₂, with two abrupt interfaces and no hydrogen. The crystal's longest axis is normal to the interfaces, so it is polarised along them, and not across them. The glass was melted and quenched between the crystal's faces, with springs to keep the crystal whole, on the learned potential NEP89, and then annealed on the learned potential PET-MAD, while a restraint kept the layers from polarising along the normal. This one was chosen from 8 that r²SCAN relaxed, by their energies, gaps, built-in fields and odd coordinations. It was made with Hf, of which Zr then replaced half, in an ordered pattern. r²SCAN aged it by keeping whichever of 252 local disturbances lowered it, and relaxed its atoms and its period. It is one model of many possible local structures.", "method": "XPS binding energies by ΔSCF in VASP 6.6.1, with plane waves to 420 eV and PAW potentials, in the screened hybrid HSE06, the meta-GGA r²SCAN and the GGA PBEsol, each self-consistent. A binding energy is the total energy with one core electron taken from one atom, less the ground state's, with the atoms held. The valence electrons relax about the hole. The hole is spherical and has no spin, and the other core electrons are frozen, so there are no multiplets, spin–orbit splittings, satellites or widths. The structures were relaxed beforehand in our DFT code's HSE06. The runs have the one k-point (¼, ¼, ¼). The electron leaves the cell, and the hole's periodic images are removed by this study's own solution of Komsa and Pasquarello's model, with the layers' calculated optical permittivities. That leaves a lone hole at its nearest interface, with the thick layer on each side going on for ever, and with any layer of under 8.5 Å between them as it is. No layer has free carriers. The defect has the lowest form that a search found near its site, from starts that were built by rule or proposed by learned potentials. It's named as it was built, and its bonds show what it became. Only a few of the added and near atoms have a hole. Most near ones were picked for a bond to an added atom or for the largest change of their potential in our DFT code, so they aren't typical. Each charge has the spin that a search for lower electronic states found in our DFT code, and keeps it with the hole. Of the charges that stayed at the defect, those given are up to three that HSE06 has lowest as the Fermi level crosses the gap of orthorhombic Hf₀.₅Zr₀.₅O₂, with the one at its top, and the neutral one of a bare O vacancy. None under −4 was tried, and those over +4 only for some impurities and added protons. The defect's own images are removed by that model too, with static permittivities, and its cell is lined up with the clean stack at the far atoms. The PAW files are Hf_sv_GW, O, Si_GW and Zr_sv. VASP's warning from BRMIX comes once, as a charged cell's run starts from neutral atoms' densities, and is harmless there. Where mixing didn't settle, a run went on by direct minimisation, and any error from FEXCP is that first try's.", "known_errors": "Against measurements, this study's HSE06 values (r²SCAN's at metals) were off on average by 0.32 eV (28.4%) in 55 shifts of atoms at interfaces or defects (with the right sign in 50 of the 51 of 0.3 eV or more), 0.33 eV (12.1%) in 16 shifts between layers (with the right sign in 16 of the 16 of 0.3 eV or more) and 0.42 eV (42% of a typical shift of 1 eV) in 38 lines counted from another element's or from a metal's Fermi level. Our marks are 25% with nine right signs in ten for each of the first two groups, and 0.5 eV for the third. By those, the first misses. Without GeO₂'s values, whose miss led us to change Ge's PAW file, the first group was 0.29 eV (26.6%) off, and the first misses. 49 more measured values have no calculated one. A measured peak's assignment to a bonding is itself often inferred, and some were measured on another shell, as Ga's and Ge's 3d. Of the shifts in the first two groups, Si's 36 were 0.20 eV (10.8%) off; O's 12 were 0.50 eV (32.1%) off. As a test of the frozen core, HSE06's shifts between gas molecules were set against all-electron ΔSCF in PySCF: Si 2p was, on average over 5 shifts, 0.26 eV (12%) too large; Zr 3d was, in one shift, 0.09 eV (4%) too large; Hf 4f was, on average over 3 shifts, 0.29 eV (21%) too large; O 1s was, on average over 15 shifts, 0.02 eV (1%) off. In r²SCAN, a cell of twice the area moved six shifts in three clean stacks by up to 0.04 eV (4% of a shift of 1 eV), and a 4 × 4 mesh of k-points by up to 0.01. A shift between two layers includes this model's interface dipole. Its error can only be judged from the band offsets, which have the functional's own error too. Over this study's defects the size checks average 0.02, 0.03 and 0.07 eV at charges 0, ±1 and ±2 (about 9, 3 and 6% of the initial-state changes), though far-reaching forms have none. At ±3 and ±4, where few have one, the correction for the defect's images averages 0.4 eV (25%). No higher charge has one, so those are the least sure. ", "conventions": "A shift is positive where the binding energy is higher, and counts from a layer's mean line in the clean stack: Si 2p from that of the amorphous SiO₂ and Zr 3d, Hf 4f and O 1s from that of the orthorhombic Hf₀.₅Zr₀.₅O₂. A mean line is that of the layer's regular inner atoms, with their mean initial state and the mean screening of up to three of them. A shift's initial-state part is that of the core's Kohn–Sham level in the ground state, and its final-state part is the rest, which comes from how the hole is screened. Each binding energy is calculated as a difference from the same line in a gas, and put on an absolute scale by the measured Si 2p at 107.3 eV in SiH₄ (as given in Ozaki, arXiv:1607.05544, 2016) and O 1s at 539.9 eV in H₂O (as given in Huang, J. Chem. Theory Comput., 20, 7990, 2024). A shift uses no measured value. The valence edge of orthorhombic Hf₀.₅Zr₀.₅O₂ is its bulk's, at the layer's middle in the clean stack, in each functional's own bands, and a crystal's includes spin–orbit coupling. Its distance from this cell's last filled level is our DFT code's, with r²SCAN's for PBEsol. A measurement from the Fermi level is higher by that level's height over the edge. An IAO charge is an atom's charge in our DFT code's intrinsic atomic orbitals, in HSE06, without the hole. Atoms keep their numbers in the clean stack. A depth counts from the plane that divides two layers, which an interface's own atoms can lie on either side of. Interface 1 is orthorhombic Hf₀.₅Zr₀.₅O₂(100) under amorphous SiO₂. Interface 2 is orthorhombic Hf₀.₅Zr₀.₅O₂(100) over amorphous SiO₂. Added atoms follow the last. A change is an atom's binding energy with the defect, less its own in the clean stack. Places in Å count from the defect's centre, with z across the layers. A size check is what a cell of twice the area, relaxed again, would add to a line's initial-state part, going by the potential at that atom in our DFT code's HSE06. The values don't include it.", "mean_lines_of_the_clean_stack": [{"line": "Hf 4f", "layer": "orthorhombic Hf₀.₅Zr₀.₅O₂", "inner_atoms": 15, "of_which_a_hole_counts_in_the_mean": 3, "shift_eV": "the zero", "Hf 4f binding energy from the valence edge of orthorhombic Hf₀.₅Zr₀.₅O₂, less that of gaseous HfF₄ from the vacuum, eV": {"HSE06": -11.66, "r²SCAN": -10.88, "PBEsol": -10.62}, "standard_deviation_of_their_initial_state_shifts_in_PBEsol_eV": 0.1, "slope_of_the_layer's_initial_state_shifts_along_z_in_PBEsol_eV_per_nm": 0.14, "part of the line that is screening by the other layers, in the continuum model, eV": 0.06}, {"line": "Zr 3d", "layer": "orthorhombic Hf₀.₅Zr₀.₅O₂", "inner_atoms": 15, "of_which_a_hole_counts_in_the_mean": 3, "shift_eV": "the zero", "Zr 3d binding energy from the valence edge of orthorhombic Hf₀.₅Zr₀.₅O₂, less that of gaseous ZrF₄ from the vacuum, eV": {"HSE06": -11.93, "r²SCAN": -11.14, "PBEsol": -10.85}, "standard_deviation_of_their_initial_state_shifts_in_PBEsol_eV": 0.07, "slope_of_the_layer's_initial_state_shifts_along_z_in_PBEsol_eV_per_nm": 0.14, "part of the line that is screening by the other layers, in the continuum model, eV": 0.05}, {"line": "O 1s", "layer": "orthorhombic Hf₀.₅Zr₀.₅O₂", "inner_atoms": 46, "of_which_a_hole_counts_in_the_mean": 3, "shift_eV": "the zero", "O 1s binding energy from the valence edge of orthorhombic Hf₀.₅Zr₀.₅O₂, eV": {"HSE06": 527.29, "r²SCAN": 527.99, "PBEsol": 528.4}, "standard_deviation_of_their_initial_state_shifts_in_PBEsol_eV": 0.2, "slope_of_the_layer's_initial_state_shifts_along_z_in_PBEsol_eV_per_nm": 0.14, "part of the line that is screening by the other layers, in the continuum model, eV": 0.05}, {"line": "Si 2p", "layer": "amorphous SiO₂", "inner_atoms": 22, "of_which_a_hole_counts_in_the_mean": 3, "shift_eV": "the zero", "Si 2p binding energy from the valence edge of orthorhombic Hf₀.₅Zr₀.₅O₂, eV": {"HSE06": 100.08, "r²SCAN": 100.8, "PBEsol": 100.9}, "standard_deviation_of_their_initial_state_shifts_in_PBEsol_eV": 0.19, "slope_of_the_layer's_initial_state_shifts_along_z_in_PBEsol_eV_per_nm": -0.28, "part of the line that is screening by the other layers, in the continuum model, eV": -0.11}, {"line": "O 1s", "layer": "amorphous SiO₂", "inner_atoms": 40, "of_which_a_hole_counts_in_the_mean": 3, "shift_eV": {"HSE06": 1.84, "r²SCAN": 1.93, "PBEsol": 1.84}, "O 1s binding energy from the valence edge of orthorhombic Hf₀.₅Zr₀.₅O₂, eV": {"HSE06": 529.13, "r²SCAN": 529.92, "PBEsol": 530.24}, "standard_deviation_of_their_initial_state_shifts_in_PBEsol_eV": 0.16, "slope_of_the_layer's_initial_state_shifts_along_z_in_PBEsol_eV_per_nm": -0.28, "part of the line that is screening by the other layers, in the continuum model, eV": -0.11}], "the_same_atoms_in_the_clean_stack": [{"atom": "Si169", "place": "0.4 Å into the amorphous SiO₂ from interface 1", "bonds_angstrom": {"O254": 1.568, "O233": 1.604, "O214": 1.607, "O242": 1.668}, "iao_charge": 1.77, "Si 2p shift, eV": {"HSE06": -0.09, "r²SCAN": -0.15, "PBEsol": -0.18}, "parts_of_PBEsol's_shift_eV": {"initial_state": 0.33, "final_state": -0.51}}, {"atom": "Zr44", "place": "1.5 Å into the orthorhombic Hf₀.₅Zr₀.₅O₂ from interface 1", "bonds_angstrom": {"O250": 2.019, "O97": 2.082, "O126": 2.084, "O103": 2.11, "O233": 2.195, "O119": 2.252, "O242": 2.482}, "iao_charge": 1.64, "Zr 3d shift, eV": {"HSE06": 0.32, "r²SCAN": 0.3, "PBEsol": 0.26}, "parts_of_PBEsol's_shift_eV": {"initial_state": 0.17, "final_state": 0.09}}, {"atom": "Hf46", "place": "1.3 Å into the orthorhombic Hf₀.₅Zr₀.₅O₂ from interface 1", "bonds_angstrom": {"O243": 1.934, "O117": 2.017, "O121": 2.048, "O225": 2.125, "O233": 2.138, "O98": 2.453, "O103": 2.643}, "iao_charge": 1.56, "Hf 4f shift, eV": {"HSE06": -0.11, "r²SCAN": -0.1, "PBEsol": -0.08}, "parts_of_PBEsol's_shift_eV": {"initial_state": -0.25, "final_state": 0.17}}, {"atom": "O135", "place": "0.8 Å into the amorphous SiO₂ from interface 1", "bonds_angstrom": {"Si159": 1.597, "Hf50": 2.052}, "bond_angles_degrees": [100], "iao_charge": -0.88, "O 1s shift, eV": {"HSE06": -0.32, "r²SCAN": -0.27, "PBEsol": -0.28}, "parts_of_PBEsol's_shift_eV": {"initial_state": -1.06, "final_state": 0.78}}, {"atom": "O242", "place": "0.3 Å into the amorphous SiO₂ from interface 1", "bonds_angstrom": {"Si169": 1.668, "Si154": 1.704, "Zr44": 2.482, "Hf50": 2.532}, "iao_charge": -0.88, "O 1s shift, eV": {"HSE06": 2.56, "r²SCAN": 2.57, "PBEsol": 2.43}, "parts_of_PBEsol's_shift_eV": {"initial_state": 1.43, "final_state": 1.0}}], "with_the_defect": [{"charge": "+2", "net_spin_moment_mu_B": 0, "Fermi levels at which our DFT code's HSE06 has it lowest of the charges that stayed at the defect, in eV over the valence edge of orthorhombic Hf₀.₅Zr₀.₅O₂ where that layer comes nearest, in a gap of 5.57 eV": [0.0, 3.85], "place": "0.4 Å into the orthorhombic Hf₀.₅Zr₀.₅O₂ from interface 1", "new_bonds_angstrom": {"Hf50–O92": 2.48, "O135–Si169": 1.61}, "broken_bonds_angstrom": {"Hf50–O135": 3.24}, "atoms_with_a_hole": [{"atom": "Si169", "which": "2.6 Å from the defect's centre", "place": "0.9 Å into the amorphous SiO₂ from interface 1", "bonds_angstrom": {"O254": 1.581, "O135": 1.611, "O214": 1.618, "O242": 1.688}, "iao_charge": 1.76, "Si 2p shift, eV": {"HSE06": 0.73, "r²SCAN": 0.64, "PBEsol": 0.55}, "parts_of_PBEsol's_shift_eV": {"initial_state": 0.97, "final_state": -0.42}, "change_eV": {"HSE06": 0.82, "r²SCAN": 0.79, "PBEsol": 0.73}, "parts_of_PBEsol's_change_eV": {"initial_state": 0.64, "final_state": 0.09}, "size_check_eV": -0.03}, {"atom": "Zr44", "which": "2.3 Å from the defect's centre", "place": "1.5 Å into the orthorhombic Hf₀.₅Zr₀.₅O₂ from interface 1", "bonds_angstrom": {"O97": 1.989, "O250": 2.002, "O126": 2.069, "O103": 2.105, "O119": 2.219, "O242": 2.468}, "iao_charge": 1.65, "Zr 3d shift, eV": {"HSE06": 0.91, "r²SCAN": 0.86, "PBEsol": 0.78}, "parts_of_PBEsol's_shift_eV": {"initial_state": 0.73, "final_state": 0.05}, "change_eV": {"HSE06": 0.59, "r²SCAN": 0.55, "PBEsol": 0.52}, "parts_of_PBEsol's_change_eV": {"initial_state": 0.56, "final_state": -0.04}, "size_check_eV": -0.01}, {"atom": "Hf46", "which": "2.4 Å from the defect's centre", "place": "1.4 Å into the orthorhombic Hf₀.₅Zr₀.₅O₂ from interface 1", "bonds_angstrom": {"O243": 1.926, "O121": 2.001, "O117": 2.021, "O225": 2.069, "O98": 2.193, "O103": 2.522}, "iao_charge": 1.54, "Hf 4f shift, eV": {"HSE06": 0.19, "r²SCAN": 0.17, "PBEsol": 0.17}, "parts_of_PBEsol's_shift_eV": {"initial_state": 0.02, "final_state": 0.15}, "change_eV": {"HSE06": 0.29, "r²SCAN": 0.27, "PBEsol": 0.24}, "parts_of_PBEsol's_change_eV": {"initial_state": 0.27, "final_state": -0.03}, "size_check_eV": -0.14}, {"atom": "O135", "which": "4.2 Å from the defect's centre", "place": "1.6 Å into the amorphous SiO₂ from interface 1", "bonds_angstrom": {"Si169": 1.611, "Si159": 1.657}, "bond_angles_degrees": [122], "iao_charge": -0.9, "O 1s shift, eV": {"HSE06": 2.35, "r²SCAN": 2.37, "PBEsol": 2.19}, "parts_of_PBEsol's_shift_eV": {"initial_state": 0.89, "final_state": 1.3}, "change_eV": {"HSE06": 2.67, "r²SCAN": 2.64, "PBEsol": 2.48}, "parts_of_PBEsol's_change_eV": {"initial_state": 1.95, "final_state": 0.53}, "size_check_eV": -0.02}, {"atom": "O242", "which": "2.5 Å from the defect's centre", "place": "0.3 Å into the amorphous SiO₂ from interface 1", "bonds_angstrom": {"Si169": 1.688, "Si154": 1.727, "Zr44": 2.468, "Hf50": 2.817}, "iao_charge": -0.9, "O 1s shift, eV": {"HSE06": 2.93, "r²SCAN": 2.9, "PBEsol": 2.71}, "parts_of_PBEsol's_shift_eV": {"initial_state": 1.75, "final_state": 0.96}, "change_eV": {"HSE06": 0.37, "r²SCAN": 0.33, "PBEsol": 0.28}, "parts_of_PBEsol's_change_eV": {"initial_state": 0.32, "final_state": -0.04}, "size_check_eV": -0.02}], "near_atoms_angstrom": {"O103": [0.27, -0.24, -2.18], "O225": [-0.74, -2.13, 0.4], "O254": [-0.49, 1.01, 2.0], "Zr44": [2.04, 0.11, -1.09], "Hf46": [-1.81, -1.09, -1.04], "O242": [1.69, 1.77, 0.7], "Si169": [0.19, 2.25, 1.31], "O214": [-0.58, 2.61, -0.07], "O121": [-2.4, 0.78, -1.41], "O126": [2.0, -1.93, -1.45], "O119": [1.44, 1.98, -2.1], "O250": [3.16, -0.51, 0.45], "O117": [-0.93, -2.45, -2.26], "Si162": [-0.53, 0.29, 3.48], "O235": [0.04, -1.2, 3.37], "O243": [-3.28, -1.77, -0.01], "Si177": [-1.38, -3.27, 1.4], "O135": [0.47, 3.68, 2.02]}, "PBEsol's initial-state changes of the near atoms' lines, with no hole, eV": {"O103 1s": 0.62, "O225 1s": 0.5, "O254 1s": 0.59, "Zr44 3d": 0.56, "Hf46 4f": 0.27, "O242 1s": 0.32, "Si169 2p": 0.64, "O214 1s": 0.67, "O121 1s": 0.49, "O126 1s": 0.4, "O119 1s": 0.64, "O250 1s": 0.41, "O117 1s": 0.38, "Si162 2p": 0.38, "O235 1s": 0.27, "O243 1s": 0.34, "Si177 2p": 0.43}}, {"charge": "0", "net_spin_moment_mu_B": 0, "Fermi levels at which our DFT code's HSE06 has it lowest of the charges that stayed at the defect, in eV over the valence edge of orthorhombic Hf₀.₅Zr₀.₅O₂ where that layer comes nearest, in a gap of 5.57 eV": [3.86, 5.02], "place": "0.4 Å into the orthorhombic Hf₀.₅Zr₀.₅O₂ from interface 1", "new_bonds_angstrom": {"Hf46–Si169": 2.96}, "atoms_with_a_hole": [{"atom": "Si169", "which": "1.3 Å from the defect's centre", "place": "0.2 Å into the amorphous SiO₂ from interface 1", "bonds_angstrom": {"O254": 1.596, "O214": 1.648, "O242": 1.752, "Hf46": 2.96}, "iao_charge": 1.08, "Si 2p shift, eV": {"HSE06": -1.27, "r²SCAN": -1.39, "PBEsol": -1.25}, "parts_of_PBEsol's_shift_eV": {"initial_state": -0.23, "final_state": -1.02}, "change_eV": {"HSE06": -1.18, "r²SCAN": -1.25, "PBEsol": -1.08}, "parts_of_PBEsol's_change_eV": {"initial_state": -0.56, "final_state": -0.52}, "size_check_eV": -0.02}, {"atom": "Zr44", "which": "2.3 Å from the defect's centre", "place": "1.5 Å into the orthorhombic Hf₀.₅Zr₀.₅O₂ from interface 1", "bonds_angstrom": {"O97": 2.024, "O250": 2.05, "O126": 2.084, "O103": 2.111, "O119": 2.255, "O242": 2.325}, "iao_charge": 1.54, "Zr 3d shift, eV": {"HSE06": 0.13, "r²SCAN": 0.11, "PBEsol": 0.08}, "parts_of_PBEsol's_shift_eV": {"initial_state": 0.2, "final_state": -0.12}, "change_eV": {"HSE06": -0.19, "r²SCAN": -0.19, "PBEsol": -0.18}, "parts_of_PBEsol's_change_eV": {"initial_state": 0.03, "final_state": -0.21}, "size_check_eV": -0.02}, {"atom": "Hf46", "which": "2.0 Å from the defect's centre", "place": "1.3 Å into the orthorhombic Hf₀.₅Zr₀.₅O₂ from interface 1", "bonds_angstrom": {"O243": 1.937, "O117": 2.019, "O121": 2.048, "O225": 2.087, "O103": 2.486, "O98": 2.587, "Si169": 2.96}, "iao_charge": 1.43, "Hf 4f shift, eV": {"HSE06": -0.33, "r²SCAN": -0.34, "PBEsol": -0.29}, "parts_of_PBEsol's_shift_eV": {"initial_state": -0.26, "final_state": -0.03}, "change_eV": {"HSE06": -0.22, "r²SCAN": -0.24, "PBEsol": -0.21}, "parts_of_PBEsol's_change_eV": {"initial_state": 0.0, "final_state": -0.21}, "size_check_eV": 0.01}, {"atom": "O135", "which": "4.5 Å from the defect's centre", "place": "0.8 Å into the amorphous SiO₂ from interface 1", "bonds_angstrom": {"Si159": 1.595, "Hf50": 2.034}, "bond_angles_degrees": [100], "iao_charge": -0.87, "O 1s shift, eV": {"HSE06": -0.35, "r²SCAN": -0.29, "PBEsol": -0.31}, "parts_of_PBEsol's_shift_eV": {"initial_state": -1.09, "final_state": 0.78}, "change_eV": {"HSE06": -0.03, "r²SCAN": -0.02, "PBEsol": -0.02}, "parts_of_PBEsol's_change_eV": {"initial_state": -0.02, "final_state": 0.0}, "size_check_eV": -0.02}, {"atom": "O242", "which": "2.3 Å from the defect's centre", "place": "0.2 Å into the amorphous SiO₂ from interface 1", "bonds_angstrom": {"Si154": 1.701, "Si169": 1.752, "Zr44": 2.325, "Hf50": 2.586}, "iao_charge": -0.86, "O 1s shift, eV": {"HSE06": 2.09, "r²SCAN": 2.1, "PBEsol": 1.99}, "parts_of_PBEsol's_shift_eV": {"initial_state": 1.31, "final_state": 0.68}, "change_eV": {"HSE06": -0.47, "r²SCAN": -0.47, "PBEsol": -0.45}, "parts_of_PBEsol's_change_eV": {"initial_state": -0.12, "final_state": -0.33}, "size_check_eV": -0.02}], "near_atoms_angstrom": {"Si169": [-0.1, 1.1, 0.6], "Hf46": [-1.53, -1.01, -0.9], "Zr44": [1.97, 0.09, -1.1], "O242": [1.57, 1.63, 0.6], "O103": [0.32, -0.25, -2.37], "O254": [-0.53, 1.0, 2.13], "O225": [-0.61, -2.32, 0.44], "O214": [-0.72, 2.44, -0.12], "O121": [-2.42, 0.74, -1.46], "O126": [1.92, -1.96, -1.48], "O119": [1.36, 2.06, -2.0], "O250": [3.2, -0.67, 0.36], "O117": [-0.92, -2.44, -2.19], "O243": [-3.13, -1.67, -0.03], "Si162": [-0.53, 0.22, 3.54], "O235": [0.08, -1.26, 3.41], "Si154": [2.81, 1.92, 1.73], "O135": [0.48, 4.36, 1.15]}, "PBEsol's initial-state changes of the near atoms' lines, with no hole, eV": {"Si169 2p": -0.56, "Hf46 4f": 0.0, "Zr44 3d": 0.03, "O242 1s": -0.12, "O103 1s": 0.25, "O254 1s": -0.29, "O225 1s": 0.13, "O214 1s": -0.14, "O121 1s": 0.0, "O126 1s": -0.01, "O119 1s": 0.01, "O250 1s": 0.14, "O117 1s": 0.0, "O243 1s": -0.03, "Si162 2p": -0.11, "O235 1s": -0.11, "Si154 2p": -0.02}}, {"charge": "−2", "net_spin_moment_mu_B": 0, "Fermi levels at which our DFT code's HSE06 has it lowest of the charges that stayed at the defect, in eV over the valence edge of orthorhombic Hf₀.₅Zr₀.₅O₂ where that layer comes nearest, in a gap of 5.57 eV": [5.06, 5.57], "place": "0.4 Å into the orthorhombic Hf₀.₅Zr₀.₅O₂ from interface 1", "new_bonds_angstrom": {"Hf46–Si169": 2.6}, "broken_bonds_angstrom": {"Si169–O242": 2.71}, "atoms_with_a_hole": [{"atom": "Si169", "which": "1.0 Å from the defect's centre", "place": "0.1 Å into the amorphous SiO₂ from interface 1", "bonds_angstrom": {"O254": 1.648, "O214": 1.738, "Hf46": 2.598, "Zr44": 2.757}, "iao_charge": 0.5, "Si 2p shift, eV": {"HSE06": -4.24, "r²SCAN": -4.28, "PBEsol": -3.92}, "parts_of_PBEsol's_shift_eV": {"initial_state": -2.4, "final_state": -1.52}, "change_eV": {"HSE06": -4.15, "r²SCAN": -4.13, "PBEsol": -3.74}, "parts_of_PBEsol's_change_eV": {"initial_state": -2.73, "final_state": -1.01}, "size_check_eV": 0.01}, {"atom": "Zr44", "which": "2.1 Å from the defect's centre", "place": "1.3 Å into the orthorhombic Hf₀.₅Zr₀.₅O₂ from interface 1", "bonds_angstrom": {"O250": 2.045, "O242": 2.155, "O103": 2.176, "O126": 2.208, "O97": 2.252, "O119": 2.303, "Si169": 2.757}, "iao_charge": 1.43, "Zr 3d shift, eV": {"HSE06": -1.79, "r²SCAN": -1.62, "PBEsol": -1.43}, "parts_of_PBEsol's_shift_eV": {"initial_state": -0.96, "final_state": -0.47}, "change_eV": {"HSE06": -2.11, "r²SCAN": -1.92, "PBEsol": -1.69}, "parts_of_PBEsol's_change_eV": {"initial_state": -1.14, "final_state": -0.55}, "size_check_eV": 0.05}, {"atom": "Hf46", "which": "2.2 Å from the defect's centre", "place": "1.2 Å into the orthorhombic Hf₀.₅Zr₀.₅O₂ from interface 1", "bonds_angstrom": {"O243": 1.919, "O121": 2.052, "O117": 2.097, "O225": 2.122, "O98": 2.527, "Si169": 2.598, "O103": 2.715}, "iao_charge": 1.28, "Hf 4f shift, eV": {"HSE06": -1.79, "r²SCAN": -1.73, "PBEsol": -1.57}, "parts_of_PBEsol's_shift_eV": {"initial_state": -1.31, "final_state": -0.26}, "change_eV": {"HSE06": -1.68, "r²SCAN": -1.63, "PBEsol": -1.49}, "parts_of_PBEsol's_change_eV": {"initial_state": -1.06, "final_state": -0.43}, "size_check_eV": 0.01}, {"atom": "O135", "which": "4.5 Å from the defect's centre", "place": "0.9 Å into the amorphous SiO₂ from interface 1", "bonds_angstrom": {"Si159": 1.597, "Hf50": 2.046}, "bond_angles_degrees": [99], "iao_charge": -0.88, "O 1s shift, eV": {"HSE06": -0.93, "r²SCAN": -0.83, "PBEsol": -0.8}, "parts_of_PBEsol's_shift_eV": {"initial_state": -1.6, "final_state": 0.8}, "change_eV": {"HSE06": -0.61, "r²SCAN": -0.57, "PBEsol": -0.52}, "parts_of_PBEsol's_change_eV": {"initial_state": -0.54, "final_state": 0.02}, "size_check_eV": -0.01}, {"atom": "O242", "which": "2.8 Å from the defect's centre", "place": "at interface 1", "bonds_angstrom": {"Si154": 1.634, "Zr44": 2.155, "Hf50": 2.244}, "bond_angles_degrees": [108, 125, 126], "iao_charge": -0.86, "O 1s shift, eV": {"HSE06": -0.19, "r²SCAN": -0.11, "PBEsol": -0.06}, "parts_of_PBEsol's_shift_eV": {"initial_state": -0.57, "final_state": 0.51}, "change_eV": {"HSE06": -2.75, "r²SCAN": -2.68, "PBEsol": -2.5}, "parts_of_PBEsol's_change_eV": {"initial_state": -2.0, "final_state": -0.5}, "size_check_eV": 0.04}], "near_atoms_angstrom": {"Si169": [-0.45, 0.75, 0.47], "Zr44": [1.86, 0.21, -0.94], "Hf46": [-1.75, -1.07, -0.85], "O254": [-0.16, 1.05, 2.06], "O103": [0.3, -0.23, -2.4], "O214": [-0.72, 2.34, -0.18], "O225": [-0.67, -2.41, 0.4], "O242": [1.99, 1.92, 0.36], "O121": [-2.54, 0.69, -1.55], "O126": [1.92, -1.95, -1.42], "O119": [1.29, 2.1, -2.12], "O250": [3.19, -0.52, 0.43], "O117": [-0.93, -2.45, -2.2], "Si162": [-0.38, 0.33, 3.45], "O235": [0.08, -1.22, 3.42], "O243": [-3.28, -1.87, -0.01], "Hf50": [0.92, 3.62, -0.63], "O135": [0.48, 4.31, 1.24]}, "PBEsol's initial-state changes of the near atoms' lines, with no hole, eV": {"Si169 2p": -2.73, "Zr44 3d": -1.14, "Hf46 4f": -1.06, "O254 1s": -1.41, "O103 1s": -0.43, "O214 1s": -0.8, "O225 1s": -0.42, "O242 1s": -2.0, "O121 1s": -0.43, "O126 1s": -0.55, "O119 1s": -0.57, "O250 1s": -0.53, "O117 1s": -0.5, "Si162 2p": -0.8, "O235 1s": -0.65, "O243 1s": -0.37, "Hf50 4f": -0.55}}], "agreement_of_the_functionals_on_the_changes": {"margin": 0.1, "all methods": {"on_each_atom's_sign": {"agree": 14, "disagree": 0, "too_close_to_tell": 1}, "on_each_pair's_order": {"agree": 102, "disagree": 0, "too_close_to_tell": 3}}, "r²SCAN against HSE06": {"on_each_atom's_sign": {"agree": 14, "disagree": 0, "too_close_to_tell": 1}, "on_each_pair's_order": {"agree": 102, "disagree": 0, "too_close_to_tell": 3}, "mean_difference": 0.00867, "mean_absolute_difference_as_percent_of_the_mean_size": 3.5, "mean_absolute_difference_in_changes_between_atoms_as_percent_of_their_mean_size": 3.6}, "PBEsol against HSE06": {"on_each_atom's_sign": {"agree": 14, "disagree": 0, "too_close_to_tell": 1}, "on_each_pair's_order": {"agree": 102, "disagree": 0, "too_close_to_tell": 3}, "mean_difference": 0.068, "mean_absolute_difference_as_percent_of_the_mean_size": 11.0, "mean_absolute_difference_in_changes_between_atoms_as_percent_of_their_mean_size": 11.0}}, "median minutes for one hole on 32 CPUs, with each functional starting from the last one's orbitals": {"PBEsol": 6.4, "r²SCAN": 6.2, "HSE06": 40.5}, "run_times": ["single points of the ground state in VASP, in PBEsol, then r²SCAN, then HSE06, 4 runs (260 to 261 atoms): 3,433 to 6,824 s each on 32 vCPUs (AMD EPYC, Intel Xeon).", "single points with a core hole in VASP, in PBEsol, then r²SCAN, then HSE06, 35 runs (260 to 261 atoms): 2,107 to 5,465 s each on 32 vCPUs (AMD EPYC, Intel Xeon).", "single points with a core hole in VASP, in PBEsol, then r²SCAN, 2 runs (260 atoms): 505 to 1,007 s each on 32 vCPUs (AMD EPYC, Intel Xeon)."]}